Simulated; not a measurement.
{"formula": "NaYSi2O6", "space_group": "C2/c", "property": "orbital make-up of the electronic states", "method": {"name": "r²SCAN, with Löwdin's projections of the states", "program": "our DFT code", "known_error": "In our tests on 61 crystals, our DFT code and VASP agreed within 0.05 eV on a centre and 1 point on a share nine times in ten, but another choice of orbitals often changes a share by 10 to 60% of itself, and typically moves a centre by 0.1 eV, or by 0.3 for an early metal's d and 0.7 for a metal's p."}, "notes": ["Our DFT code projects the states on free atoms' orbitals, made orthogonal by Löwdin's method, and our own script averages over energy, so counts and shares are approximate.", "A shell's centre is the mean energy of the middle 80% of its filled states, over all its element's atoms, and its marks are the means around their 10% and 90% points. Its count includes its share of the bonds, so a formally empty shell has one too.", "What a shell has below the lowest energy that is counted, as in the 2s bands of N, O and F, is left out, so its count can be short.", "Energies are from the valence-band top, and states are counted down to −12 eV. A shell may have gaps between its marks, so its centre is a mean and needn't be a level. Weight in a distant band can pull a mark far out, and the centre too.", "The shares of the highest filled and the lowest empty state are means over any states that are degenerate with them. Those within 0.3 eV can differ, since a flatter band nearby can outweigh that state.", "The d shell of Y is wide enough to take in part of the neighbours' states, so its weight in the filled states can be too high.", "The remaining notes are on the crystal's structure and ground state.", "The gap in r²SCAN is typically 20 to 30% too narrow, by our tests."], "caution": "Some of these results are doubtful; see the notes after them.", "structure": {"cell": {"a": 8.194, "b": 10.422, "c": 17.525, "beta": 100.31}, "sites": [["Na", "4e", 0, 0.1216, 0.25], ["Na", "8f", 0.182, 0.1897, 0.0836], ["Y", "4e", 0, 0.6078, 0.25], ["Y", "8f", 0.1908, 0.4507, 0.5713], ["Si", "8f", 0.0092, 0.172, 0.5998], ["Si", "8f", 0.1319, 0.3279, 0.3979], ["Si", "8f", 0.2336, 0.1191, 0.7436], ["O", "8f", 0.0017, 0.3228, 0.8785], ["O", "8f", 0.0235, 0.4011, 0.4517], ["O", "8f", 0.0608, 0.0886, 0.6807], ["O", "8f", 0.0913, 0.1794, 0.3833], ["O", "8f", 0.1255, 0.4037, 0.3146], ["O", "8f", 0.1551, 0.1176, 0.9527], ["O", "8f", 0.1727, 0.1577, 0.5556], ["O", "8f", 0.2159, 0.4964, 0.1969], ["O", "8f", 0.2286, 0.2603, 0.7779]], "relaxed_in": "r²SCAN", "starting_structure": "a calculated one from the Materials Project"}, "values": {"filled_shells": {"Y 4d": {"electrons_per_atom": 1.1, "centre_eV": -2.61, "lower_mark_eV": -4.6, "upper_mark_eV": -0.9}, "Si 3p": {"electrons_per_atom": 0.9, "centre_eV": -4.03, "lower_mark_eV": -6.3, "upper_mark_eV": -1.6}, "O 2p": {"electrons_per_atom": 5.1, "centre_eV": -2.24, "lower_mark_eV": -5.4, "upper_mark_eV": -0.5}}, "shares_within_0.3_eV_of_the_valence_band_top_percent": {"O 2p": 96, "Y 4d": 1, "Si 3p": 1, "the rest": 2}, "shares_within_0.3_eV_of_the_conduction_band_bottom_percent": {"Y 4d": 6, "O 2p": 3, "Si 3p": 1, "the rest": 89}, "shares_of_the_highest_filled_state_percent": {"O 2p": 97, "Si 3p": 1, "Y 4d": 1, "the rest": 2}, "shares_of_the_lowest_empty_state_percent": {"Y 4d": 5, "O 2p": 1, "Si 3p": 1, "the rest": 93}}, "ground_state": {"method": "r²SCAN", "program": "our DFT code", "energy_above_hull_meV_per_atom": 3, "magnetic_order": "none"}, "notes_on_the_results": {"notes": ["The rest of the states lies in shells that aren't named, such as most elements' outer s, or in no orbital, as between the atoms. At the conduction-band bottom it is so large that the named shells are a poor description. Most metals' empty p shells aren't projected on, so their neighbours' counts and shares take in part of that weight."]}, "run_times": {"this_property": ["Our DFT code, r²SCAN single point with density of states (60 atoms, 48 k-points, 324-point k-mesh for the density of states): 4.5 min on 16 vCPUs (Intel Xeon)."]}}